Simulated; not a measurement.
{"formula": "Li2MnV(PO4)2(OH)2", "space_group": "P-1", "property": "orbital make-up of the electronic states", "method": {"name": "r²SCAN+U (U = 1.7 eV on Mn and 1 eV on V), with Löwdin's projections of the states", "program": "our DFT code", "known_error": "In our tests on eleven compounds of Cr to Ni, VASP's U, which acts on other orbitals than our DFT code's, gave the d states 1 to 9 points more of the valence edge, in one made the lowest empty state another band's, and moved the d states' centre up by up to 0.4 eV and the anion's p down by up to 0.6 in the five where those were compared, while another choice of orbitals often changes a share by 10 to 60% of itself."}, "notes": ["Our DFT code projects the states on free atoms' orbitals, made orthogonal by Löwdin's method, and our own script averages over energy, so counts and shares are approximate.", "A shell's centre is the mean energy of the middle 80% of its filled states, over all its element's atoms, and its marks are the means around their 10% and 90% points. Its count includes its share of the bonds, so a formally empty shell has one too.", "What a shell has below the lowest energy that is counted, as in the 2s bands of N, O and F, is left out, so its count can be short.", "Energies are from the valence-band top, and states are counted down to −12 eV. A shell may have gaps between its marks, so its centre is a mean and needn't be a level. Weight in a distant band can pull a mark far out, and the centre too.", "The U lowers the filled states of the shell that it acts on and raises the empty ones, so these figures depend on its size.", "The shares of the highest filled and the lowest empty state are means over any states that are degenerate with them. Those within 0.3 eV can differ, since a flatter band nearby can outweigh that state.", "The rest of the states lies in shells that aren't named, such as most elements' outer s, or in no orbital, as between the atoms. Most metals' empty p shells aren't projected on, so their neighbours' counts and shares take in part of that weight.", "The remaining notes are on the crystal's structure and ground state.", "In our tests on oxides, the gap in r²SCAN with a U missed measured ones by 0.5 eV on average, and was about as often too wide as too narrow.", "r²SCAN+U can choose the wrong magnetic order, or give one to a crystal that really has none."], "caution": "The crystal's structure or ground state is in some doubt; see the notes after the results.", "values": {"filled_shells": {"Mn 3d": {"electrons_per_atom": 4.9, "centre_eV": -4.13, "lower_mark_eV": -6.8, "upper_mark_eV": -1.4}, "V 3d": {"electrons_per_atom": 3.0, "centre_eV": -2.07, "lower_mark_eV": -6.5, "upper_mark_eV": 0.0}, "H 1s": {"electrons_per_atom": 0.3, "centre_eV": -7.2, "lower_mark_eV": -8.1, "upper_mark_eV": -5.1}, "P 3p": {"electrons_per_atom": 1.0, "centre_eV": -6.51, "lower_mark_eV": -7.5, "upper_mark_eV": -3.9}, "O 2p": {"electrons_per_atom": 5.1, "centre_eV": -4.32, "lower_mark_eV": -7.6, "upper_mark_eV": -2.0}}, "shares_within_0.3_eV_of_the_valence_band_top_percent": {"V 3d": 73, "O 2p": 21, "Mn 3d": 3, "the rest": 2}, "shares_within_0.3_eV_of_the_conduction_band_bottom_percent": {"Mn 3d": 52, "O 2p": 33, "V 3d": 6, "P 3p": 1, "the rest": 7}, "shares_of_the_highest_filled_state_percent": {"V 3d": 71, "O 2p": 24, "Mn 3d": 3, "the rest": 2}, "shares_of_the_lowest_empty_state_percent": {"Mn 3d": 56, "O 2p": 36, "P 3p": 1, "the rest": 7}}, "structure": {"cell": {"a": 5.148, "b": 5.372, "c": 7.215, "alpha": 104.64, "beta": 110.49, "gamma": 99.29}, "sites": [["Li", "2i", 0.2498, 0.6063, 0.1756], ["Mn", "1a", 0, 0, 0], ["V", "1b", 0, 0, 0.5], ["H", "2i", 0.36, 0.0679, 0.3412], ["P", "2i", 0.3244, 0.6325, 0.769], ["O", "2i", 0.117, 0.6377, 0.8771], ["O", "2i", 0.1611, 0.9529, 0.2713], ["O", "2i", 0.2688, 0.794, 0.6171], ["O", "2i", 0.3135, 0.3434, 0.6535], ["O", "2i", 0.3614, 0.2486, 0.0646]], "relaxed_in": "r²SCAN+U (U = 1.7 eV on Mn and 1 eV on V)", "starting_structure": "a calculated one from the Materials Project"}, "ground_state": {"method": "r²SCAN+U", "program": "our DFT code", "energy_above_hull_meV_per_atom": 10, "magnetic_order": "antiferromagnetic", "kind_of_order_is_decided_in_this_method": false}, "notes_on_the_results": {"notes": ["The remaining notes are on the crystal's structure and ground state.", "The magnetic order is undecided, since the lowest states are too close to rank with confidence.", "The gap depends on the order: in r²SCAN+U and on the same k-points, another state, with a net moment of 6.0 μB per formula unit, has a gap that is 0.15 eV narrower.", "The electrons with a U may settle in several states, and this is the lowest that a search found in this cell."]}, "run_times": {"this_property": ["Our DFT code, r²SCAN+U single point with density of states (36 atoms, 4×4×4 k-mesh, 567-point k-mesh for the density of states, spin-polarised): 3.0 min on 16 vCPUs (Intel Xeon)."]}}